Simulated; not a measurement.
{"formula": "CaCo2O2(PO4)2", "space_group": "Fddd", "property": "orbital make-up of the electronic states", "method": {"name": "r²SCAN+U (U = 2.3 eV on Co), with Löwdin's projections of the states", "program": "our DFT code", "known_error": "In our tests on eleven compounds of Cr to Ni, VASP's U, which acts on other orbitals than our DFT code's, gave the d states 1 to 9 points more of the valence edge, in one made the lowest empty state another band's, and moved the d states' centre up by up to 0.4 eV and the anion's p down by up to 0.6 in the five where those were compared, while another choice of orbitals often changes a share by 10 to 60% of itself."}, "notes": ["Our DFT code projects the states on free atoms' orbitals, made orthogonal by Löwdin's method, and our own script averages over energy, so counts and shares are approximate.", "A shell's centre is the mean energy of the middle 80% of its filled states, over all its element's atoms, and its marks are the means around their 10% and 90% points. Its count includes its share of the bonds, so a formally empty shell has one too.", "What a shell has below the lowest energy that is counted, as in the 2s bands of N, O and F, is left out, so its count can be short.", "Energies are from the Fermi level, and states are counted down to −12 eV. A shell may have gaps between its marks, so its centre is a mean and needn't be a level. Weight in a distant band can pull a mark far out, and the centre too.", "The U lowers the filled states of the shell that it acts on and raises the empty ones, so these figures depend on its size.", "Densities of states are of both spins, and are converged to about 5%, except beside narrow peaks and in dips. Those at the Fermi level are averaged over about 0.1 eV, so beside a steep edge they take in its tail.", "The rest of the states lies in shells that aren't named, such as most elements' outer s, or in no orbital, as between the atoms. Most metals' empty p shells aren't projected on, so their neighbours' counts and shares take in part of that weight.", "The empty d shell of Ca is projected on for the shares, and not for the counts.", "The d shell of Ca is wide enough to take in part of the neighbours' states, so its weight at the Fermi level can be too high.", "The remaining notes are on the crystal's structure and ground state.", "r²SCAN+U can choose the wrong magnetic order, or give one to a crystal that really has none."], "caution": "The crystal's structure or ground state is in some doubt; see the notes after the results.", "values": {"filled_shells": {"Co 3d": {"electrons_per_atom": 6.9, "centre_eV": -3.9, "lower_mark_eV": -6.6, "upper_mark_eV": -1.1}, "P 3p": {"electrons_per_atom": 1.0, "centre_eV": -5.19, "lower_mark_eV": -6.6, "upper_mark_eV": -2.6}, "O 2p": {"electrons_per_atom": 5.0, "centre_eV": -3.05, "lower_mark_eV": -6.5, "upper_mark_eV": -0.7}}, "states_at_the_fermi_level_per_eV_per_atom": 0.21, "mean_states_per_eV_per_atom_in_ranges_from_the_fermi_level": {"−1.5 to 0 eV": 0.71, "−0.3 to 0 eV": 0.31, "0 to 0.3 eV": 0.11, "0 to 1.5 eV": 0.15}, "shares_at_the_fermi_level_percent": {"O 2p": 78, "Co 3d": 19, "the rest": 2}, "states_at_the_fermi_level_per_eV_per_atom_of_its_element": {"Ca 3d": 0.008, "Co 3d": 0.29, "P 3p": 0.004, "O 2p": 0.25}}, "structure": {"origin_choice": 2, "cell": {"a": 7.339, "b": 11.085, "c": 15.638}, "sites": [["Ca", "8a", 0.125, 0.125, 0.125], ["Co", "16d", 0.5, 0.5, 0.5], ["P", "16g", 0.125, 0.125, 0.3336], ["O", "16g", 0.125, 0.125, 0.5401], ["O", "32h", 0.0443, 0.3733, 0.2231], ["O", "32h", 0.1205, 0.0119, 0.858]], "relaxed_in": "r²SCAN+U (U = 2.3 eV on Co)", "starting_structure": "a calculated one from the Alexandria database"}, "ground_state": {"method": "r²SCAN+U", "program": "our DFT code", "energy_above_hull_meV_per_atom": 141, "magnetic_order": "ferromagnetic", "kind_of_order_is_decided_in_this_method": false}, "notes_on_the_results": {"notes": ["Within 1.5 eV of the Fermi level the density of states, per eV and atom and averaged over about 0.1 eV, is highest (0.93) at −0.75 eV. Within 1.5 eV of the Fermi level it is lowest (0.073) at +0.25 eV.", "The remaining notes are on the crystal's structure and ground state.", "The magnetic order is undecided, since the lowest states are too close to rank with confidence.", "The electrons with a U may settle in several states, and this is the lowest that a search found in this cell.", "The crystal comes out as a metal with its U, which suits insulators: a U favours moments, and an order of charges or orbitals that would open a gap can be missed."]}, "run_times": {"this_property": ["Our DFT code, r²SCAN+U single point with density of states, 2 runs (30 atoms, 6×6×6 k-mesh, 12×12×12 k-mesh for the density of states, spin-polarised): 15 to 22 min each on 16 vCPUs.", "Of these, the runs added for the analysis of the shells (methods run: r²SCAN+U) used 5.8 vCPU-hours.", "Of these, the runs added for the analysis of the Fermi level (methods run: r²SCAN+U) used 4.0 vCPU-hours.", "A calculation may also rest on runs that weren't added for it."]}}